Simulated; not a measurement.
{"formula": "La2Cd2SbPO2", "space_group": "P4mm", "property": "refractive index and optical absorption", "method": {"name": "r²SCAN by independent particles, moved to HSE06's gap, without excitons, local fields, phonons or spin–orbit coupling", "program": "dft", "known_error": "In our tests on 54 crystals with direct gaps over 1.2 eV, it missed the refractive index measured below the gap by 3% on average, while Abbe numbers were about a quarter too high, and absorption near the edge was often only half the measured."}, "notes": ["If p, d or f levels of Sb form a band edge, spin–orbit coupling mixes them, which can brighten a weak or forbidden transition, though not one that parity forbids, and can shrink the spread between polarisations. r²SCAN misplaces the f levels of La, so the transitions from or to them are unreliable.", "The onsets share the error of HSE06's gap. In our tests on 150 semiconductors to which it gave 1 to 4 eV, HSE06 missed the measured gap by 0.3 eV on average, and was up to about 1 eV too narrow in ionic ones.", "The remaining notes are on the crystal's structure and ground state.", "The gap in r²SCAN is typically 20 to 30% too narrow, by our tests.", "With spin–orbit coupling a gap in r²SCAN is usually too narrow, so it needn't be nearer the real one than the gap without."], "caution": "Some of these results are doubtful; see the notes after them.", "structure": {"cell": {"a": 4.263, "c": 9.474}, "sites": [["La", "1a", 0, 0, 0], ["La", "1b", 0.5, 0.5, 0.2401], ["Cd", "2c", 0.5, 0, 0.6474], ["Sb", "1a", 0, 0, 0.4409], ["P", "1b", 0.5, 0.5, 0.8227], ["O", "2c", 0.5, 0, 0.1211]], "relaxed_in": "r²SCAN", "starting_structure": "a calculated one from the Open Quantum Materials Database"}, "values": {"refractive_index_at_long_wavelengths": 3.12, "electronic_permittivity": 9.72, "refractive_index_at_589_nm": 3.68, "refractive_index_at_589_nm_by_polarisation": {"across c": 3.71, "along c": 3.63}, "birefringence_at_long_wavelengths": 0.027, "birefringence_at_589_nm": 0.081, "abbe_number": null, "onset_of_direct_absorption_at_1_per_μm_eV": 1.88, "onset_above_band_gap_eV": 0.48, "onset_of_direct_absorption_at_10_per_μm_eV": 2.49, "direct_absorption_at_589_nm_per_μm": 1.7, "efficiency_of_an_ideal_solar_cell_0.5_μm_thick_by_direct_absorption_percent": 22.8}, "ground_state": {"method": "r²SCAN", "program": "dft", "energy_above_hull_meV_per_atom": 14, "magnetic_order": "none"}, "notes_on_the_results": {"notes": ["Every transition is moved up by 0.19 eV, which makes the least direct gap 1.40 eV, as in HSE06. That is also its band gap.", "The transition across r²SCAN's least direct gap, at Γ, is weak: its Kane energy 2|p|²/m is 0.49 eV, as a mean over polarisations (0.73 across c and 0.00 along c). Several states lie at each end, and the Kane energy is summed over those at one end. The first transition at that point whose mean Kane energy is 1 eV or more lies 0.85 eV higher.", "Direct absorption that is under 1 per μm, but can still matter in a thick piece, begins at the least direct gap of 1.40 eV.", "Some polarisation reaches 1 per μm at 1.68 eV, and at 2.22 eV all of them do, a spread of 0.55 eV. By axis, it is first reached at 1.68 eV across c and 2.22 eV along c.", "Up to 8 eV, the mean ε₂, smoothed by 0.1 eV, has a peak of 23 at 3.7 eV.", "Light of 589 nm lies above the direct gap, so the index there is the real part of a complex one, which we haven't tested and which can change fast with the wavelength. The mean index rises by 0.6003 from 656 to 486 nm, for an Abbe number of 4.5, which doesn't count, since the crystal absorbs at or near those wavelengths.", "Sunlight (AM1.5G) offers 32.9 mA/cm² above the band gap of 1.40 eV, of which a film 500 nm thick on a mirror, with no reflection at its front, absorbs 22.7. With only the radiative loss of a perfect absorber with that gap, a film's efficiency would be 22.8%.", "Spin–orbit coupling, which is left out, narrows the least direct gap by 0.17 eV, and may move the onsets by as much. The absorption at 589 nm could then be much stronger."]}, "run_times": {"this_property": ["HSE06 single point with band energies (8 atoms, 147 k-points, bands at 6 k-points): 32 s on 16 vCPUs (Intel Xeon).", "r²SCAN single point with independent-particle optics (8 atoms, 100 k-points, 50-point k-mesh for the optics, 105 bands, k·p interpolation between the k-points): 93 s on 4 vCPUs (Intel Xeon).", "r²SCAN single point with independent-particle optics (8 atoms, 100 k-points, 1 k-point for the optics, 37 empty bands): 21 s on 4 vCPUs (Intel Xeon).", "Together these used 16 vCPU-minutes."]}}